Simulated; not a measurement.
{"formula": "PdPtAgAl", "space_group": "P4mm", "property": "orbital make-up of the electronic states", "method": {"name": "r²SCAN, with Löwdin's projections of the states", "program": "our DFT code", "known_error": "In our tests on 61 crystals, our DFT code and VASP agreed within 0.05 eV on a centre and 1 point on a share nine times in ten, but another choice of orbitals often changes a share by 10 to 60% of itself, and typically moves a centre by 0.1 eV, or by 0.3 for an early metal's d and 0.7 for a metal's p."}, "notes": ["Our DFT code projects the states on free atoms' orbitals, made orthogonal by Löwdin's method, and our own script averages over energy, so counts and shares are approximate.", "A shell's centre is the mean energy of the middle 80% of its filled states, over all its element's atoms, and its marks are the means around their 10% and 90% points. Its count includes its share of the bonds, so a formally empty shell has one too.", "Energies are from the Fermi level, and states are counted down to −12 eV, or −17 for Al 3p. A shell may have gaps between its marks, so its centre is a mean and needn't be a level. Weight in a distant band can pull a mark far out, and the centre too.", "Densities of states are of both spins, and are converged to about 5%, except beside narrow peaks and in dips. Those at the Fermi level are averaged over about 0.1 eV, so beside a steep edge they take in its tail.", "The rest of the states lies in shells that aren't named, such as most elements' outer s, or in no orbital, as between the atoms. Most metals' empty p shells aren't projected on, so their neighbours' counts and shares take in part of that weight.", "These states are calculated without spin–orbit coupling, which would split Pt 5d."], "values": {"filled_shells": {"Pd 4d": {"electrons_per_atom": 9.4, "centre_eV": -3.32, "lower_mark_eV": -5.4, "upper_mark_eV": -1.7}, "Pt 5d": {"electrons_per_atom": 9.1, "centre_eV": -3.67, "lower_mark_eV": -6.1, "upper_mark_eV": -1.7}, "Ag 4d": {"electrons_per_atom": 9.8, "centre_eV": -4.4, "lower_mark_eV": -5.7, "upper_mark_eV": -2.6}, "Al 3p": {"electrons_per_atom": 2.2, "centre_eV": -4.78, "lower_mark_eV": -8.3, "upper_mark_eV": -0.9}}, "states_at_the_fermi_level_per_eV_per_atom": 0.25, "mean_states_per_eV_per_atom_in_ranges_from_the_fermi_level": {"−1.5 to 0 eV": 0.36, "−0.3 to 0 eV": 0.24, "0 to 0.3 eV": 0.26, "0 to 1.5 eV": 0.27}, "shares_at_the_fermi_level_percent": {"Al 3p": 28, "Pt 5d": 19, "Pd 4d": 17, "Ag 4d": 5, "the rest": 31}, "states_at_the_fermi_level_per_eV_per_atom_of_its_element": {"Pd 4d": 0.17, "Pt 5d": 0.19, "Ag 4d": 0.052, "Al 3p": 0.28}}, "structure": {"cell": {"a": 2.894, "c": 7.227}, "sites": [["Pd", "1a", 0, 0, 0], ["Pt", "1a", 0, 0, 0.4317], ["Ag", "1b", 0.5, 0.5, 0.7199], ["Al", "1b", 0.5, 0.5, 0.2174]], "relaxed_in": "r²SCAN", "starting_structure": "a calculated one from the Alexandria database"}, "ground_state": {"method": "r²SCAN", "program": "our DFT code", "energy_above_hull_meV_per_atom": 14, "magnetic_order": "none"}, "notes_on_the_results": {"notes": ["Within 1.5 eV of the Fermi level the density of states, per eV and atom and averaged over about 0.1 eV, is highest (0.73) at the lower end of that range. Within 1.5 eV of the Fermi level it is lowest (0.24) at −0.15 eV."]}, "run_times": {"this_property": ["Our DFT code, r²SCAN single point with density of states (4 atoms, 720 k-points, 4,761-point k-mesh for the density of states): 29 s on 4 vCPUs (AMD EPYC)."]}}